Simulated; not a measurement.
{"formula": "NbAlB", "space_group": "Cmcm", "property": "Bader charges", "method": {"name": "r²SCAN, with Bader's analysis of the density", "program": "our DFT code", "known_error": "In our tests on over 100 crystals, our DFT code's and VASP's mean charges of an element differed by 0.01 e in the median, and by about 0.3 e at most, in perchlorates, where our DFT code's match a calculation with all the electrons."}, "notes": ["A Bader charge is not an oxidation state: in a salt it's usually smaller, and in an alloy it also counts how the atoms share the space.", "Our own script averages the atoms' charges, and gives any maximum of the density on a bond between two like atoms of a non-metal or metalloid to those atoms.", "Electrons between the atoms, as in an electride, count as an atom's unless the density has a maximum there."], "values": {"mean_charges_e": {"Nb": 0.78, "Al": 0.35, "B": -1.13}, "mean_basin_volumes_Å3": {"Nb": 14.6, "Al": 13.2, "B": 10.1}}, "structure": {"cell": {"a": 3.33, "b": 14.638, "c": 3.109}, "sites": [["Nb", "4c", 0, 0.0885, 0.25], ["Al", "4c", 0, 0.2992, 0.25], ["B", "4c", 0, 0.4697, 0.25]], "relaxed_in": "r²SCAN", "starting_structure": "a calculated one from the Alexandria database"}, "ground_state": {"method": "r²SCAN", "program": "our DFT code", "energy_above_hull_meV_per_atom": 84, "magnetic_order": "none"}, "run_times": {"this_property": ["Our DFT code, r²SCAN single point with Bader charges (6 atoms, 1,200 k-points): 20 s on 4 vCPUs (AMD EPYC)."]}}